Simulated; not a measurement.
{"formula": "Li4Ca3Si2N6", "space_group": "C2/m", "property": "Seebeck coefficient against doping and temperature", "of": {"carriers": "holes"}, "method": {"name": "Boltzmann equation at a constant relaxation time, on r²SCAN's bands with spin–orbit coupling", "program": "The DFT code and BoltzTraP2 26.3.1", "known_error": "In our only tests with gaps over 1 eV in r²SCAN, on three oxides and TiCoSb, whose gaps reach 2.2 eV, it fell short of all 14 measured coefficients, typically by a third."}, "notes": ["BoltzTraP2 interpolated the bands from 487 k-points that symmetry leaves distinct, and misses further points near the edges by about 1 meV.", "Each mass is that of one parabolic band with as many holes and the same conductivity or Seebeck coefficient.", "The values without an axis are for grains of all orientations side by side. In so low a symmetry the axes are the conductivity's principal ones, which are found anew at each doping and temperature.", "While one sign of carrier conducts, the coefficient depends on how the relaxation time changes with energy, and not on its length. The second set of values has scattering in proportion to the density of states, which in doped crystals missed measurements by more, nearly always falling short, and sometimes had the wrong sign.", "The highest power factor is sought among the dopings of 10¹⁷ to 10²¹ per cm³ that give the coefficient the carriers' own sign, and leave the Fermi level within 0.5 eV of the gap.", "Doping only moves the Fermi level in the static crystal's bands, which is crude at 10²¹ per cm³. Phonon drag and polarons are left out, and whether the crystal can be so doped or so heated isn't calculated.", "The remaining notes are on the crystal's structure and ground state.", "The gap in r²SCAN is typically 20 to 30% too narrow, by our tests."], "structure": {"cell": {"a": 5.775, "b": 9.679, "c": 5.958, "beta": 90.55}, "sites": [["Li", "8j", 0.1394, 0.3244, 0.8744], ["Ca", "2a", 0, 0, 0], ["Ca", "4h", 0, 0.1855, 0.5], ["Si", "4i", 0.3818, 0, 0.6693], ["N", "4i", 0.3071, 0, 0.3676], ["N", "8j", 0.2146, 0.3506, 0.2093]], "relaxed_in": "r²SCAN", "starting_structure": "a calculated one from the Materials Project"}, "values": {"net_doping_per_cm3": [1e+18, 1e+19, 1e+20, 1e+21], "seebeck_coefficient_microvolt_per_K": {"300 K": [589, 392, 204, 55], "600 K": [674, 475, 279, 100], "900 K": [718, 520, 323, 135]}, "seebeck_coefficient_with_scattering_by_density_of_states_microvolt_per_K": {"300 K": [529, 333, 155, 33], "600 K": [624, 427, 234, 61], "900 K": [670, 472, 275, 87]}, "seebeck_coefficient_by_axis_microvolt_per_K": {"best conducting": {"300 K": [591, 394, 205, 55], "600 K": [674, 476, 279, 99], "900 K": [716, 518, 320, 130]}, "second": {"300 K": [588, 391, 202, 52], "600 K": [670, 471, 275, 94], "900 K": [712, 513, 316, 127]}, "third": {"300 K": [583, 386, 200, 72], "600 K": [692, 494, 301, 141], "900 K": [762, 564, 368, 191]}}, "conductivity_over_relaxation_time_1e18_per_ohm_m_s": {"300 K": [0.03, 0.3, 3.0, 25], "600 K": [0.027, 0.27, 2.7, 23], "900 K": [0.023, 0.23, 2.3, 20]}, "conductivity_over_relaxation_time_by_axis_1e18_per_ohm_m_s": {"best conducting": {"300 K": [0.051, 0.51, 5.0, 44], "600 K": [0.046, 0.46, 4.6, 39], "900 K": [0.04, 0.4, 3.9, 33]}, "second": {"300 K": [0.033, 0.33, 3.3, 27], "600 K": [0.029, 0.29, 2.9, 24], "900 K": [0.025, 0.25, 2.4, 20]}, "third": {"300 K": [0.0062, 0.061, 0.59, 5.4], "600 K": [0.0057, 0.057, 0.57, 5.7], "900 K": [0.0057, 0.057, 0.57, 5.8]}}, "fermi_level_below_the_valence_band_top_eV": {"300 K": [-0.11, -0.05, 0.02, 0.16], "600 K": [-0.28, -0.16, -0.03, 0.14], "900 K": [-0.47, -0.29, -0.11, 0.11]}, "conductivity_mass_in_electron_masses": {"300 K": [0.94, 0.94, 0.95, 1.1], "600 K": [1.0, 1.0, 1.1, 1.2], "900 K": [1.2, 1.2, 1.2, 1.4]}, "seebeck_mass_in_electron_masses": {"300 K": [2.1, 2.1, 2.1, 1.9], "600 K": [2.0, 2.0, 2.0, 1.8], "900 K": [1.9, 1.9, 1.9, 1.8]}, "highest_power_factor_over_relaxation_time_1e10_W_per_m_K2_s": {"300 K": 14, "600 K": 28, "900 K": 39}, "doping_at_that_power_factor_per_cm3": {"300 K": 2e+20, "600 K": 4e+20, "900 K": 6e+20}, "seebeck_coefficient_at_that_power_factor_microvolt_per_K": {"300 K": 145, "600 K": 165, "900 K": 176}, "gap_of_these_bands_eV": 2.77}, "ground_state": {"method": "r²SCAN", "program": "dft", "energy_above_hull_meV_per_atom": 0, "magnetic_order": "none"}, "notes_on_the_results": {"notes": ["The bands have a gap of 2.77 eV, against a gap of 2.77 eV without spin–orbit coupling.", "Within 0.3 eV of their top, the valence bands have maxima at a point near k = (0.31, 1, 0.43) (2 valleys). Here k is in the reciprocal axes of the conventional cell. Valleys with a barrier of under 15 meV between them count as one."]}, "run_times": {"this_property": ["r²SCAN+SOC single point with band energies, 3 runs (15 atoms, 60 k-points): from 17 s (bands at 72 k-points) to 47 s (bands at 255 k-points) on 16 vCPUs (AMD EPYC), summing to 1.8 min.", "BoltzTraP2, band interpolation and Boltzmann transport (15 atoms, 8 bands, 487 irreducible k-points): 7 s on 4 vCPUs (Intel Xeon).", "BoltzTraP2, band interpolation and search for valleys (15 atoms, 8 bands, 487 irreducible k-points): 4 s on 4 vCPUs (Intel Xeon).", "Together these used 29 vCPU-minutes."]}}